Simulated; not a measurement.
{"formula": "Cs2PbCu2Br6", "space_group": "C2/m", "property": "Bader charges", "method": {"name": "r²SCAN+rVV10, with Bader's analysis of the density", "program": "our DFT code", "known_error": "In our tests on over 100 crystals, our DFT code's and VASP's mean charges of an element differed by 0.01 e in the median, and by about 0.3 e at most, in perchlorates, where our DFT code's match a calculation with all the electrons."}, "notes": ["A Bader charge is not an oxidation state: in a salt it's usually smaller, and in an alloy it also counts how the atoms share the space.", "Our own script averages the atoms' charges, and gives any maximum of the density on a bond between two like atoms of a non-metal or metalloid to those atoms.", "The values leave out spin–orbit coupling.", "The remaining notes are on the crystal's structure and ground state.", "r²SCAN binds monovalent Cu in halides too weakly against divalent Cu and the metal, by 0.3 to 0.5 eV for each Cu atom in our tests against measurement. So it makes the real CuCl, CuBr and CuI unstable, and halides with less Cu too stable.", "r²SCAN+rVV10 puts Cu's and Ag's filled d levels too high, so such a compound's gap is typically 1 to 2 eV too narrow, and can close.", "With spin–orbit coupling a gap in r²SCAN+rVV10 is usually too narrow, so it needn't be nearer the real one than the gap without."], "caution": "The crystal's structure or ground state is in some doubt; see the notes after the results.", "values": {"mean_charges_e": {"Cs": 0.87, "Pb": 1.17, "Cu": 0.49, "Br": -0.65}, "mean_basin_volumes_Å3": {"Cs": 41.1, "Pb": 25.0, "Cu": 15.9, "Br": 39.4}}, "structure": {"cell": {"a": 13.747, "b": 7.92, "c": 8.103, "beta": 121.36}, "sites": [["Cs", "4i", 0.2374, 0, 0.7279], ["Pb", "2a", 0, 0, 0], ["Cu", "4i", 0.4509, 0, 0.314], ["Br", "4i", 0.2535, 0, 0.1961], ["Br", "8j", 0.0405, 0.2501, 0.3055]], "relaxed_in": "r²SCAN+rVV10", "starting_structure": "a calculated one from the Alexandria database"}, "ground_state": {"method": "r²SCAN+rVV10", "program": "our DFT code", "energy_above_hull_meV_per_atom": 40, "magnetic_order": "none"}, "notes_on_the_results": {"notes": ["The remaining notes are on the crystal's structure and ground state.", "The crystal's relaxation moved far from the starting structure."]}, "run_times": {"this_property": ["Our DFT code, r²SCAN+rVV10 single point with Bader charges (11 atoms, 120 k-points): 14 s on 16 vCPUs (Intel Xeon)."]}}